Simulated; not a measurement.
{"formula": "Sr2La2Cr3MoO12", "space_group": "C2/m", "property": "refractive index and optical absorption", "method": {"name": "r²SCAN+U by independent particles, moved to HSE06's gap, without excitons, local fields, phonons or spin–orbit coupling", "program": "dft", "known_error": "We have no test on magnets, and in our tests on 54 other crystals with direct gaps over 1.2 eV, it missed the refractive index measured below the gap by 3% on average."}, "notes": ["Those differ slightly, which adds to the error of any difference between the runs, and can by itself fail a check.", "In a magnet one shift for all transitions is crude, and those within an ion's own shell, which colour many such crystals, are missing. r²SCAN+U misplaces the f levels of La, so the transitions from or to them are unreliable.", "The onsets share the error of HSE06's gap. In our tests on 44 magnetic insulators of 3d metals, HSE06 missed the measured gap, mostly an edge of absorption, by 0.7 eV on average, and was usually too wide.", "Coordinates of k are in the reciprocal axes of the conventional cell.", "The remaining notes are on the crystal's structure and ground state.", "The gap in r²SCAN+U may be too narrow, but a U on Mo or W can also open a gap in a crystal that is really a metal.", "r²SCAN+U can choose the wrong magnetic order, or give one to a crystal that really has none."], "caution": "Some of these results are doubtful; see the notes after them.", "values": {"refractive_index_at_long_wavelengths": 2.33, "electronic_permittivity": 5.41, "refractive_index_at_589_nm": 2.5, "refractive_index_at_589_nm_by_polarisation": {"along b": 2.43, "at 29° from a": 2.46, "at 10° from c": 2.61}, "birefringence_at_long_wavelengths": 0.083, "birefringence_at_589_nm": 0.174, "abbe_number": null, "onset_of_direct_absorption_at_1_per_μm_eV": 2.3, "onset_above_band_gap_eV": 0.87, "onset_of_direct_absorption_at_10_per_μm_eV": 3.04, "direct_absorption_at_589_nm_per_μm": 0.47, "efficiency_of_an_ideal_solar_cell_0.5_μm_thick_by_direct_absorption_percent": 11.2}, "structure": {"cell": {"a": 9.51, "b": 5.531, "c": 9.539, "beta": 108.16}, "sites": [["Sr", "4i", 0.1213, 0, 0.3649], ["La", "4i", 0.3765, 0, 0.1199], ["Cr", "2a", 0, 0, 0], ["Cr", "4i", 0.2516, 0, 0.7529], ["Mo", "2d", 0, 0.5, 0.5], ["O", "4i", 0.1584, 0, 0.9074], ["O", "4i", 0.352, 0, 0.5952], ["O", "8j", 0.1059, 0.2566, 0.1371], ["O", "8j", 0.1128, 0.2545, 0.6454]], "relaxed_in": "r²SCAN+U (U = 1 eV on Cr and 2.7 eV on Mo)", "starting_structure": "a calculated one from the Materials Project"}, "ground_state": {"method": "r²SCAN+U", "program": "dft", "energy_above_hull_meV_per_atom": 6, "magnetic_order": "ferrimagnetic"}, "notes_on_the_results": {"notes": ["Every transition is moved up by 0.41 eV, which makes the least direct gap 1.51 eV, as in HSE06. The band gap in HSE06 is 1.43 eV, and without phonons nothing is absorbed between the two.", "The transition across r²SCAN+U's least direct gap, at the zone-boundary point k = (0.5, 0.5, −0.5), is forbidden or nearly so: its Kane energy 2|p|²/m is under 0.01 eV. The first transition at that point whose mean Kane energy is 1 eV or more lies 2.97 eV higher.", "Direct absorption that is under 1 per μm, but can still matter in a thick piece, begins at the least direct gap of 1.51 eV.", "Some polarisation reaches 1 per μm at 2.27 eV, and at 2.45 eV all of them do, a spread of 0.18 eV. The first polarisation lies at 9° from c and the last perpendicular to the bc plane, 82° apart.", "Up to 9 eV, the mean ε₂, smoothed, has peaks of 1.2 at 2.5 eV, 1.4 at 3.1 eV, 5.3 at 6.4 eV and 5.5 at 7.9 eV.", "Light of 589 nm lies above the direct gap, so the index there is the real part of a complex one, which we haven't tested and which can change fast with the wavelength. The mean index doesn't rise from 656 nm to 486, where it is 2.45 and 2.31, so it has no Abbe number.", "The mean indices, the absorption, its onsets and the efficiency are from n and k averaged over the three principal polarisations, whose permittivities are the eigenvalues of the complex tensor. The electronic permittivity is the mean of those eigenvalues in the static limit, and so needn't be the mean index squared. At 589 nm the three polarisations have indices of 2.43, 2.46 and 2.61, and coefficients 4πk/λ of 0.24, 0.33 and 0.84 per μm. The onsets that are given for single polarisations are for linear ones, which needn't be these. Where the polarisations differ much, a real film or powder can be far from their mean, depending on its grains' size and orientation.", "Sunlight (AM1.5G) offers 31.7 mA/cm² above the band gap of 1.43 eV, of which a film 500 nm thick on a mirror, with no reflection at its front, absorbs 11.0 by direct transitions. With only the radiative loss of a perfect absorber with that gap, a film's efficiency would be 11.2%.", "HSE06 can hold up moments and open a false gap in a compound of a 4d or 5d metal that is really a metal, as many ruthenates and molybdates are."]}, "run_times": {"this_property": ["HSE06 single point with band energies (20 atoms, 36 k-points, bands at 3 k-points, spin-polarised): 72 s on 16 vCPUs (AMD EPYC).", "PBEsol+U single point, 2 runs (20 atoms, 15 k-points, spin-polarised): 10 to 15 s each on 4 vCPUs (AMD EPYC).", "PBEsol+U search for the lowest filling of the orbitals (20 atoms, 15 k-points, spin-polarised, light settings): 93 s on 4 vCPUs (AMD EPYC).", "HSE06 single point with band energies (20 atoms, 36 k-points, bands at 3 k-points, spin-polarised): 4.7 min on 16 vCPUs (AMD EPYC).", "r²SCAN+U single point with independent-particle optics, 2 runs (20 atoms, 192 k-points, spin-polarised): 66 s (1 k-point for the optics, 80 empty bands) and 28 min (109 empty bands) on 16 vCPUs (AMD EPYC).", "Together these used 9.3 vCPU-hours."]}}